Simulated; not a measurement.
{"formula": "Mg4HfPd5", "space_group": "P4/mmm", "property": "electric field gradients and quadrupole couplings", "method": {"name": "r²SCAN", "program": "our DFT code", "known_error": "In our tests on 74 crystals, 83 quadrupole couplings of various elements lay typically 10% from the measured ones, and within 25% four times in five, though small ones can be far off."}, "notes": ["The gradients are for atoms at rest. Vzz is the tensor's principal value of largest size. A coupling is the size of eQVzz/h, for the isotope's tabulated quadrupole moment Q (Stone, IAEA, INDC(NDS)-0833, 2021). A site's number counts its element's sites in the structure's order.", "Spin–orbit coupling is left out, which can move the gradients at and beside Hf. In our tests it moved some heavy elements' by next to nothing, and Bi's in Bi₂Se₃ by over half."], "caution": "Some of these results are doubtful; see the notes after them.", "values": {"sites": {"Mg1": {"Vzz_1e21_V_per_m2": -0.06, "asymmetry": 0.0, "Vzz_axis": "along c", "isotope": "25Mg", "quadrupole_coupling_size_MHz": 0.283, "highest_NQR_line_MHz": 0.085}, "Mg2": {"Vzz_1e21_V_per_m2": 0.03}, "Hf": {"Vzz_1e21_V_per_m2": null}, "Pd1": {"Vzz_1e21_V_per_m2": -1.22, "asymmetry": 0.0, "isotope": "105Pd", "quadrupole_coupling_size_MHz": 19.4, "highest_NQR_line_MHz": 5.82}, "Pd2": {"Vzz_1e21_V_per_m2": -1.32, "asymmetry": 0.0, "isotope": "105Pd", "quadrupole_coupling_size_MHz": 21.0, "highest_NQR_line_MHz": 6.3}, "Pd3": {"Vzz_1e21_V_per_m2": -0.59, "asymmetry": 0.0, "isotope": "105Pd", "quadrupole_coupling_size_MHz": 9.45, "highest_NQR_line_MHz": 2.84}}}, "structure": {"cell": {"a": 3.194, "c": 16.013}, "sites": [["Mg", "2g", 0, 0, 0.2082], ["Mg", "2g", 0, 0, 0.4027], ["Hf", "1a", 0, 0, 0], ["Pd", "1d", 0.5, 0.5, 0.5], ["Pd", "2h", 0.5, 0.5, 0.1039], ["Pd", "2h", 0.5, 0.5, 0.3054]], "relaxed_in": "r²SCAN", "starting_structure": "a calculated one from the Alexandria database"}, "ground_state": {"method": "r²SCAN", "program": "our DFT code", "energy_above_hull_meV_per_atom": 15, "magnetic_order": "none"}, "notes_on_the_results": {"notes": ["In 10²¹ V/m², Vzz comes out as −0.84 (asymmetry 0.00) at Hf. That isn't given as a value, since it changes much with the k-points.", "The gradient at Pd1, Pd2 and Pd3 is what is left of large parts that cancel. In our repeats of gradients over 0.3 × 10²¹ V/m² that passed our other checks, our DFT code's and VASP's sizes differed by over a quarter at 3 of 36 sites of Pd and 12 of 55 of Pt.", "At Pd1, Pd2 and Pd3, a coarser mesh of k-points may change the gradient by up to a quarter, or by 0.04 × 10²¹ V/m² where it is small.", "At Mg2 the asymmetry comes out as 0.00, with Vzz along c, and 25Mg's coupling and highest NQR line as 0.161 and 0.048 MHz. Only Vzz is given as a value, and it shows only that the gradient is near zero, since in a metal so small a one may be mostly the k-mesh's noise."]}, "run_times": {"this_property": ["Our DFT code, r²SCAN single point with electric field gradients (10 atoms, 2,592 k-points): 19 s on 16 vCPUs (AMD EPYC).", "Our DFT code, r²SCAN single point with electric field gradients (10 atoms, 1,176 k-points): 33 s on 4 vCPUs (AMD EPYC).", "Together these used 7.3 vCPU-minutes."]}}